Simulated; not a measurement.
{"formula": "CaTi2O5", "space_group": "Pbam", "property": "point defect", "of": {"defect": "Nb on Ti's site", "site": ["Ti", "4h", 0.1152, 0.6424, 0.5]}, "method": {"name": "r²SCAN supercell at one k-point, searched from several starting structures in PBEsol, relaxed in VASP, given its energies by single points in our DFT code, corrected for its size, and set against HSE06's band edges", "program": "VASP 6.6.1 for the supercells' structures, with our DFT code for their energies, our DFT code for the band edges and the permittivity, and pydefect 0.10.1 for the correction", "known_error": "Twenty donors' levels were 0.15 eV from measured ones on average, but the seven deeper than 0.1 eV were 0.4 off and the worst 1.4; formation energies were 0.5 eV off for Schottky and Frenkel pairs, nearly all in halides, and a like calculation of neutral oxygen vacancies was 0.8 eV off. All those tests but the oxygen vacancies' had VASP's energies for the supercells, and not our DFT code's. The cells weren't relaxed again in our DFT code, which would usually change the energies only slightly."}, "notes": ["The remaining notes are on the crystal's structure and ground state.", "In a wide-gap oxide of Ti, V, Nb, Ta, Mo or W, the gap in r²SCAN is typically 0 to 15% below the measured edge of absorption, by our tests."], "caution": "Some of these results are doubtful; see the notes after them.", "values": {"host_band_gap_eV": 4.29, "stable_charges": [1], "further_charges_may_be_stable": true, "transition_levels": [], "formation_energy_with_fermi_level_at_valence_band_top_eV": {"+2": -3.6, "+1": -3.65}, "formation_energy_with_fermi_level_in_mid_gap_eV": -1.5, "growth_for_these_energies": {"favours_the_defect": "most", "chemical_potentials_from_elements_at_0_K_eV": {"Nb": -0.85, "Ti": -2.33}, "in_equilibrium_with": ["solid CaNb₂O₆ from the Materials Project", "solid CaNb₂O₄ from the Materials Project"]}}, "structure": {"cell": {"a": 7.559, "b": 8.531, "c": 5.854}, "sites": [["Ca", "4g", 0.1362, 0.3353, 0], ["Ti", "4e", 0, 0, 0.2407], ["Ti", "4h", 0.1152, 0.6424, 0.5], ["O", "4f", 0, 0.5, 0.2871], ["O", "4g", 0.1566, 0.0564, 0], ["O", "4h", 0.1585, 0.0742, 0.5], ["O", "8i", 0.1046, 0.7946, 0.2606]], "relaxed_in": "r²SCAN", "starting_structure": "a guess, made by putting other elements into another crystal's structure, and relaxing or resizing it with learned potentials"}, "ground_state": {"method": "r²SCAN", "program": "our DFT code", "energy_above_hull_meV_per_atom": 0, "magnetic_order": "none"}, "notes_on_the_results": {"notes": ["Charges from +2 to −1 were calculated, in a supercell of 64 atoms whose images lie 9.6 Å apart. There, at one mean-value k-point, away from Γ, VASP relaxed 13 defect structures with PBEsol, and then, with r²SCAN, the best at each charge that the defect held. A relaxation stops, often at its first step in the second functional, once it is predicted to gain under 4 meV more in the first or 8 meV in the second, and that gain is counted. One that runs out of steps may have up to 50 meV left. The size correction (after Kumagai and Oba) uses a static permittivity of 15 to 44 by axis. Of two sites it is on the one that is lowest at a charge of +1, by 0.46 eV in PBEsol. Its other charges were started only there, and on another site its levels may differ.", "Aligned by the mean electrostatic potential, HSE06's valence-band top lies 0.66 eV below r²SCAN's, and its conduction-band bottom 0.56 eV above r²SCAN's, whose gap is 3.07 eV with the supercell's settings. Unless it is said below, a deep level stays put while those edges move, so its depth changes by that edge's shift.", "The formation energies and levels are from single points in our DFT code with r²SCAN, at the same k-point, on the structures that VASP relaxed: the perfect cell's and the defect's at charges of +2 and +1, and also as the trapped electron distorts it. The elements' energies are our DFT code's too, as the chemical potentials are. The structures, the spins, the orbitals that decide which states count and the relaxation that follows a capture are VASP's. So are r²SCAN's own gap and band edges above, and the energy by which the perfect crystal traps a carrier, which therefore compares only roughly with the energies here.", "It isn't known whether the defect can turn negative.", "At a charge of +1, it has 5 O at 1.86 to 2.00 Å, where Ti had 5 O at 1.81 to 1.95 Å. At a charge of 0 the defect has the localised electron. 36% of its orbital is on one Ti, with 41% in all on two more Ti nearby. The first Ti's 6 bonds to O, of 1.91 to 2.03 Å, change by between −0.01 and +0.07 Å.", "The following capture's numbers are only for information, and aren't settled, since the energy of one of its two charges isn't. At a charge of 0 the defect can capture a hole from the valence-band top, which frees 3.72 eV. The atoms then move, by 0.9 amu^½ Å in mass-weighted distance, and give 0.58 eV to phonons, so the emission peaks at 3.14 eV. Of that relaxation, 0.32 eV is the correction for the cell's size, mostly for the ions' polarisation beyond it. The motion and its forces are only those within the cell. By the forces that set off that motion, the phonons' mean energy is 84 meV, and so the Huang–Rhys factor is 7.0. That makes the band 0.52 eV wide at half its height in the cold, and 0.54 eV at 300 K. The two states' parabolas cross 4.2 eV up, which is the classical barrier to capture without light. Any error in HSE06's gap passes into these energies.", "Where Nb has a partly filled d or f shell, its levels are less sure, since r²SCAN misplaces such a shell. At a charge of −1 the extra electrons spread widely from each of the search's usual starting structures that settled in PBEsol, whose conduction band lies too low. So four distorted starting structures were relaxed again at a k-point where that band lies 0.25 eV higher. None gave a settled structure with those electrons localised in the gap. A DX centre isn't ruled out.", "An electron traps itself beside it by 0.57 eV, and in the perfect crystal by 0.43 eV, both by VASP, so the defect hardly binds it, and the energy and levels at a charge of 0 aren't counted.", "These numbers aren't settled, and are only for information. With the Fermi level at the valence-band top, the formation energy came out at 0.07 eV at a charge of 0. A localised carrier's energy is from an orbital of the distorted cell without it, and moves with its band edge from r²SCAN to HSE06. Counted from the valence-band top, the runs put the level (+1/0) at 3.72 eV.", "O₂ is taken as no richer than at 1000 K and 1 bar, and all else is at 0 K. With the Fermi level less than 3.65 eV above the valence-band top its energy is below zero, so it would form until it had pushed the Fermi level back.", "At a charge of +2, where it isn't stable, the last carriers may be the band's own, which only so small a cell holds near the defect. Only the nearest neighbours are listed, so longer bonds may be left out. In such a compound of Ti, HSE06's gap may be too wide as well as too narrow, and the levels' depths err with it. The edges' error also passes into the formation energies of charged states, and of those with a shallow or localised carrier."]}, "run_times": {"this_property": ["Our DFT code, r²SCAN single point (32 atoms, 24 k-points): 18 s on 4 vCPUs (AMD EPYC).", "Our DFT code, HSE06 single point with band energies (32 atoms, 16 k-points, bands at 4 k-points): 3.1 min on 16 vCPUs (AMD EPYC).", "Our DFT code, r²SCAN single point with band energies (32 atoms, 54 k-points, bands at 4 k-points): 24 s on 4 vCPUs (AMD EPYC).", "Our DFT code, r²SCAN DFPT Γ-point phonons, permittivity and Born charges with their ground state (32 atoms, 24 k-points, further k-points of its own for the field's response): 92 s on 16 vCPUs (AMD EPYC).", "pydefect, finite-size charge corrections, 22 runs: 2 to 3 s each on 4 vCPUs, summing to 48 s.", "Our DFT code, r²SCAN single point, 4 runs (64 atoms, 1 k-point): from 14 s (charged cell) to 30 s (spin-polarised, charged cell) on 4 vCPUs (Intel Xeon), summing to 84 s.", "Our DFT code, r²SCAN single point with band energies (32 atoms, 54 k-points, bands at 12 k-points): 58 s on 4 vCPUs (Intel Xeon).", "Its runs, timed or not, include those on the perfect crystal, and any on an element, but not those behind its hull of competing phases."]}}